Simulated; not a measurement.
{"formula": "Mn2PdI6", "space_group": "P-31m", "property": "effective masses", "method": {"name": "r²SCAN+U+rVV10 without spin–orbit coupling or phonons, as the bare bands' conductivity masses, averaged over each edge's carriers at 300 K", "program": "The DFT code and BoltzTraP2 26.3.1"}, "notes": ["A carrier's mass is the harmonic mean over directions.", "The distance to the next band is the least at one k-point, among the states within 0.1 eV of the edge.", "Spin–orbit coupling on its heavy atoms can change the masses markedly.", "The moments are held in their order, which a real crystal may have lost at 300 K. Another order, even of nearly the same energy, can halve or double a heavy mass.", "These masses can depend strongly on the U, and with the same U two codes differed by a quarter in one of our tests. Real carriers in such a crystal may hop as small polarons, which are left out.", "The remaining notes are on the crystal's structure and ground state.", "r²SCAN+U+rVV10 can choose the wrong magnetic order, or give one to a crystal that really has none."], "caution": "Some of these results are doubtful; see the notes after them.", "values": {"electron_mass_mₑ": 3.1, "electron_masses_by_direction_mₑ": {"in the ab plane": 2.3, "along c": 11}, "electron_density_of_states_mass_mₑ": 7.5, "effective_density_of_conduction_states_at_300_K_per_cm3": 5.1e+20, "distance_to_the_next_conduction_band_of_its_spin_eV": 0.0, "hole_mass_mₑ": 4.0, "hole_masses_by_direction_mₑ": {"in the ab plane": 4.0, "along c": 3.9}, "hole_density_of_states_mass_mₑ": 6.3, "effective_density_of_valence_states_at_300_K_per_cm3": 4e+20, "distance_to_the_next_valence_band_of_its_spin_eV": 0.0}, "structure": {"cell": {"a": 7.118, "c": 6.748}, "sites": [["Mn", "2c", "1/3", "2/3", 0], ["Pd", "1a", 0, 0, 0], ["I", "6k", 0.3271, 0, 0.2428]], "relaxed_in": "r²SCAN+U+rVV10 (U = 1.7 eV on Mn)", "starting_structure": "a calculated one from the Alexandria database"}, "ground_state": {"method": "r²SCAN+U+rVV10", "program": "dft", "energy_above_hull_meV_per_atom": 39, "magnetic_order": "antiferromagnetic"}, "notes_on_the_results": {"notes": ["The gap of these bands, 0.83 eV, is well under HSE06's, 1.58, but HSE06 can overstate the gaps of such compounds, so either may be the nearer.", "The magnetic cell is twice as large as the crystal's primitive cell. That folds the bands, so the next band can be the same one, brought from another wavevector.", "The remaining notes are on the crystal's structure and ground state.", "The crystal has moments on Pd, which has no U, and in our tests on such compounds the gap in r²SCAN+U+rVV10 was typically a third of HSE06's."], "on_the_method": {"known_error": "We have no test on magnets or on bands as narrow as its electrons' and holes', whose masses depend strongly on the functional and the U, and whose real carriers often hop as small polarons."}}, "run_times": {"this_property": ["r²SCAN+U+rVV10 single point with band energies, 5 runs (18 atoms, 75 k-points, spin-polarised): from 26 s (bands at 17 k-points) to 8.1 min (bands at 320 k-points) on 16 vCPUs (Intel Xeon), summing to 19 min.", "BoltzTraP2, band interpolation and Boltzmann transport (18 atoms, 12 bands, 340 irreducible k-points): 3 s on 4 vCPUs (AMD EPYC).", "Together these used 5.1 vCPU-hours."]}}